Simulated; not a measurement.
{"series": "Responses to fields and strains: Hf0.5Zr0.5O2 with 2n Y on cation sites and n W on cation sites, in a cell of 32 formula units, stress-free", "what_changes": "the number n", "about": "These values are gathered from the members' own records, and the series may have further members that aren't given here. A pair of members is compared in the methods that have both. The methods disagree on it if two put it in opposite orders, each by more than any stated margin, and it's otherwise too close to tell if one is within that margin. Signs are counted likewise. A percentage is null where the mean size is within the margin. Agreement between methods doesn't show that they're right.", "quantities": [{"quantity": "the polar phase's mean static permittivity", "methods_and_checks": ["DFT, for one domain at 0 K, from structures that the learned potential PET-MAD proposed. Each functional has its own relaxations. Against measurements, the static permittivity of stress-free cells in r²SCAN+rVV10 had errors of −31 to +145% (8 values) in HfO2 and its alloys and −11 to +27% (6 values) in ZrO2 and its alloys."], "members": [{"member": "n = 0 (Hf16Zr16O64)", "r²SCAN+rVV10": 22.9, "r²SCAN": 23.6, "PBEsol": 24.2, "LDA": 22.7, "HSE06": 22.7}, {"member": "n = 1 (Zr15Hf14Y2WO64)", "r²SCAN+rVV10": 23.7, "r²SCAN": 24.7, "PBEsol": 25.1, "LDA": 23.5, "HSE06": 23.7}, {"member": "n = 2 (Hf13Zr13Y4W2O64)", "r²SCAN+rVV10": 24.4, "r²SCAN": 25.4, "PBEsol": 25.8, "LDA": 24.2, "HSE06": 24.6}], "agreement": {"margin": 0.2, "all methods": {"on_each_member's_sign": {"agree": 3, "disagree": 0}, "on_each_pair's_order": {"agree": 3, "disagree": 0}}, "r²SCAN against r²SCAN+rVV10": {"on_each_member's_sign": {"agree": 3, "disagree": 0}, "on_each_pair's_order": {"agree": 3, "disagree": 0}, "mean_difference": 0.9, "mean_absolute_difference_as_percent_of_the_mean_size": 3.8, "mean_absolute_difference_in_changes_between_members_as_percent_of_their_mean_size": 20.0}, "PBEsol against r²SCAN+rVV10": {"on_each_member's_sign": {"agree": 3, "disagree": 0}, "on_each_pair's_order": {"agree": 3, "disagree": 0}, "mean_difference": 1.37, "mean_absolute_difference_as_percent_of_the_mean_size": 5.8, "mean_absolute_difference_in_changes_between_members_as_percent_of_their_mean_size": 6.7}, "LDA against r²SCAN+rVV10": {"on_each_member's_sign": {"agree": 3, "disagree": 0}, "on_each_pair's_order": {"agree": 3, "disagree": 0}, "mean_difference": -0.2, "mean_absolute_difference_as_percent_of_the_mean_size": 0.8, "mean_absolute_difference_in_changes_between_members_as_percent_of_their_mean_size": 0.0}, "HSE06 against r²SCAN+rVV10": {"on_each_member's_sign": {"agree": 3, "disagree": 0}, "on_each_pair's_order": {"agree": 3, "disagree": 0}, "mean_difference": 0.0, "mean_absolute_difference_as_percent_of_the_mean_size": 0.6, "mean_absolute_difference_in_changes_between_members_as_percent_of_their_mean_size": 26.7}}}, {"quantity": "the polar phase's e33, in C/m²", "methods_and_checks": ["DFT, for one domain at 0 K, from structures that the learned potential PET-MAD proposed. Each functional has its own relaxations. Signs are for an axis along the polarisation, as counted from the fluorite structure. This quantity wasn't checked against measurements in HfO2 or ZrO2."], "members": [{"member": "n = 0 (Hf16Zr16O64)", "r²SCAN+rVV10": -1.52, "r²SCAN": -1.37, "PBEsol": -1.44, "LDA": -1.61, "HSE06": -1.35}, {"member": "n = 1 (Zr15Hf14Y2WO64)", "r²SCAN+rVV10": -1.58, "r²SCAN": -1.47, "PBEsol": -1.48, "LDA": -1.64, "HSE06": -1.43}, {"member": "n = 2 (Hf13Zr13Y4W2O64)", "r²SCAN+rVV10": -1.77, "r²SCAN": -1.68, "PBEsol": -1.65, "LDA": -1.82, "HSE06": -1.61}], "agreement": {"margin": 0.015, "all methods": {"on_each_member's_sign": {"agree": 3, "disagree": 0}, "on_each_pair's_order": {"agree": 3, "disagree": 0}}, "r²SCAN against r²SCAN+rVV10": {"on_each_member's_sign": {"agree": 3, "disagree": 0}, "on_each_pair's_order": {"agree": 3, "disagree": 0}, "mean_difference": 0.117, "mean_absolute_difference_as_percent_of_the_mean_size": 7.2, "mean_absolute_difference_in_changes_between_members_as_percent_of_their_mean_size": 24.0}, "PBEsol against r²SCAN+rVV10": {"on_each_member's_sign": {"agree": 3, "disagree": 0}, "on_each_pair's_order": {"agree": 3, "disagree": 0}, "mean_difference": 0.1, "mean_absolute_difference_as_percent_of_the_mean_size": 6.2, "mean_absolute_difference_in_changes_between_members_as_percent_of_their_mean_size": 16.0}, "LDA against r²SCAN+rVV10": {"on_each_member's_sign": {"agree": 3, "disagree": 0}, "on_each_pair's_order": {"agree": 3, "disagree": 0}, "mean_difference": -0.0667, "mean_absolute_difference_as_percent_of_the_mean_size": 4.1, "mean_absolute_difference_in_changes_between_members_as_percent_of_their_mean_size": 16.0}, "HSE06 against r²SCAN+rVV10": {"on_each_member's_sign": {"agree": 3, "disagree": 0}, "on_each_pair's_order": {"agree": 3, "disagree": 0}, "mean_difference": 0.16, "mean_absolute_difference_as_percent_of_the_mean_size": 9.9, "mean_absolute_difference_in_changes_between_members_as_percent_of_their_mean_size": 8.0}}}, {"quantity": "the polar phase's d33 with its plane clamped, in pm/V", "methods_and_checks": ["DFT, for one domain at 0 K, from structures that the learned potential PET-MAD proposed. Each functional has its own relaxations. Signs are for an axis along the polarisation, as counted from the fluorite structure. This quantity wasn't checked against measurements in HfO2 or ZrO2."], "members": [{"member": "n = 0 (Hf16Zr16O64)", "r²SCAN+rVV10": -3.88, "r²SCAN": -3.48, "PBEsol": -3.82, "LDA": -4.16, "HSE06": -3.32}, {"member": "n = 1 (Zr15Hf14Y2WO64)", "r²SCAN+rVV10": -4.23, "r²SCAN": -3.92, "PBEsol": -4.1, "LDA": -4.41, "HSE06": -3.69}, {"member": "n = 2 (Hf13Zr13Y4W2O64)", "r²SCAN+rVV10": -5.07, "r²SCAN": -4.85, "PBEsol": -4.88, "LDA": -5.17, "HSE06": -4.52}], "agreement": {"margin": 0.05, "all methods": {"on_each_member's_sign": {"agree": 3, "disagree": 0}, "on_each_pair's_order": {"agree": 3, "disagree": 0}}, "r²SCAN against r²SCAN+rVV10": {"on_each_member's_sign": {"agree": 3, "disagree": 0}, "on_each_pair's_order": {"agree": 3, "disagree": 0}, "mean_difference": 0.31, "mean_absolute_difference_as_percent_of_the_mean_size": 7.1, "mean_absolute_difference_in_changes_between_members_as_percent_of_their_mean_size": 15.1}, "PBEsol against r²SCAN+rVV10": {"on_each_member's_sign": {"agree": 3, "disagree": 0}, "on_each_pair's_order": {"agree": 3, "disagree": 0}, "mean_difference": 0.127, "mean_absolute_difference_as_percent_of_the_mean_size": 2.9, "mean_absolute_difference_in_changes_between_members_as_percent_of_their_mean_size": 10.9}, "LDA against r²SCAN+rVV10": {"on_each_member's_sign": {"agree": 3, "disagree": 0}, "on_each_pair's_order": {"agree": 3, "disagree": 0}, "mean_difference": -0.187, "mean_absolute_difference_as_percent_of_the_mean_size": 4.2, "mean_absolute_difference_in_changes_between_members_as_percent_of_their_mean_size": 15.1}, "HSE06 against r²SCAN+rVV10": {"on_each_member's_sign": {"agree": 3, "disagree": 0}, "on_each_pair's_order": {"agree": 3, "disagree": 0}, "mean_difference": 0.55, "mean_absolute_difference_as_percent_of_the_mean_size": 12.5, "mean_absolute_difference_in_changes_between_members_as_percent_of_their_mean_size": 1.7}}}, {"quantity": "the tetragonal phase's mean static permittivity", "methods_and_checks": ["DFT, for one domain at 0 K, from structures that the learned potential PET-MAD proposed. Each functional has its own relaxations. Against measurements, the static permittivity of stress-free cells in r²SCAN+rVV10 had errors of −31 to +145% (8 values) in HfO2 and its alloys and −11 to +27% (6 values) in ZrO2 and its alloys."], "members": [{"member": "n = 0 (Hf16Zr16O64)", "r²SCAN+rVV10": 60.2, "r²SCAN": 77.3, "PBEsol": 63.4, "LDA": 46.2, "HSE06": 62.9}, {"member": "n = 1 (Zr15Hf14Y2WO64)", "r²SCAN+rVV10": 44.8, "r²SCAN": 52.1, "PBEsol": 45.6, "LDA": 38.1, "HSE06": 46.6}, {"member": "n = 2 (Hf13Zr13Y4W2O64)", "note": "In every method the tetragonal cell has distorted with the cell's own period, and only 31 to 50% of the Hf and Zr that could have eight bonds keep them. That can halve its permittivity. The tetragonal phase's atoms moved further after its cell was relaxed, which leaves a stress of 1.2 GPa in LDA.", "r²SCAN+rVV10": 37.8, "r²SCAN": 38.3, "PBEsol": 40.9, "LDA": 31.7, "HSE06": 37.8}], "agreement": {"margin": 0.5, "all methods": {"on_each_member's_sign": {"agree": 3, "disagree": 0}, "on_each_pair's_order": {"agree": 3, "disagree": 0}}, "r²SCAN against r²SCAN+rVV10": {"on_each_member's_sign": {"agree": 3, "disagree": 0}, "on_each_pair's_order": {"agree": 3, "disagree": 0}, "mean_difference": 8.3, "mean_absolute_difference_as_percent_of_the_mean_size": 17.4, "mean_absolute_difference_in_changes_between_members_as_percent_of_their_mean_size": 74.1}, "PBEsol against r²SCAN+rVV10": {"on_each_member's_sign": {"agree": 3, "disagree": 0}, "on_each_pair's_order": {"agree": 3, "disagree": 0}, "mean_difference": 2.37, "mean_absolute_difference_as_percent_of_the_mean_size": 5.0, "mean_absolute_difference_in_changes_between_members_as_percent_of_their_mean_size": 10.7}, "LDA against r²SCAN+rVV10": {"on_each_member's_sign": {"agree": 3, "disagree": 0}, "on_each_pair's_order": {"agree": 3, "disagree": 0}, "mean_difference": -8.93, "mean_absolute_difference_as_percent_of_the_mean_size": 18.8, "mean_absolute_difference_in_changes_between_members_as_percent_of_their_mean_size": 35.3}, "HSE06 against r²SCAN+rVV10": {"on_each_member's_sign": {"agree": 3, "disagree": 0}, "on_each_pair's_order": {"agree": 3, "disagree": 0}, "mean_difference": 1.5, "mean_absolute_difference_as_percent_of_the_mean_size": 3.2, "mean_absolute_difference_in_changes_between_members_as_percent_of_their_mean_size": 12.1}}}, {"quantity": "the monoclinic phase's mean static permittivity", "methods_and_checks": ["DFT, for one domain at 0 K, from structures that the learned potential PET-MAD proposed. Each functional has its own relaxations. Against measurements, the static permittivity of stress-free cells in r²SCAN+rVV10 had errors of −31 to +145% (8 values) in HfO2 and its alloys and −11 to +27% (6 values) in ZrO2 and its alloys."], "members": [{"member": "n = 0 (Hf16Zr16O64)", "r²SCAN+rVV10": 18.5, "r²SCAN": 18.8, "PBEsol": 19.4, "LDA": 18.5, "HSE06": 18.1}, {"member": "n = 1 (Zr15Hf14Y2WO64)", "r²SCAN+rVV10": 19.2, "r²SCAN": 19.6, "PBEsol": 20.1, "LDA": 19.0, "HSE06": 18.8}, {"member": "n = 2 (Hf13Zr13Y4W2O64)", "r²SCAN+rVV10": 19.6, "r²SCAN": 20.2, "PBEsol": 20.6, "LDA": 19.4, "HSE06": 19.5}], "agreement": {"margin": 0.2, "all methods": {"on_each_member's_sign": {"agree": 3, "disagree": 0}, "on_each_pair's_order": {"agree": 3, "disagree": 0}}, "r²SCAN against r²SCAN+rVV10": {"on_each_member's_sign": {"agree": 3, "disagree": 0}, "on_each_pair's_order": {"agree": 3, "disagree": 0}, "mean_difference": 0.433, "mean_absolute_difference_as_percent_of_the_mean_size": 2.3, "mean_absolute_difference_in_changes_between_members_as_percent_of_their_mean_size": 27.3}, "PBEsol against r²SCAN+rVV10": {"on_each_member's_sign": {"agree": 3, "disagree": 0}, "on_each_pair's_order": {"agree": 3, "disagree": 0}, "mean_difference": 0.933, "mean_absolute_difference_as_percent_of_the_mean_size": 4.9, "mean_absolute_difference_in_changes_between_members_as_percent_of_their_mean_size": 9.1}, "LDA against r²SCAN+rVV10": {"on_each_member's_sign": {"agree": 3, "disagree": 0}, "on_each_pair's_order": {"agree": 3, "disagree": 0}, "mean_difference": -0.133, "mean_absolute_difference_as_percent_of_the_mean_size": 0.7, "mean_absolute_difference_in_changes_between_members_as_percent_of_their_mean_size": 18.2}, "HSE06 against r²SCAN+rVV10": {"on_each_member's_sign": {"agree": 3, "disagree": 0}, "on_each_pair's_order": {"agree": 3, "disagree": 0}, "mean_difference": -0.3, "mean_absolute_difference_as_percent_of_the_mean_size": 1.6, "mean_absolute_difference_in_changes_between_members_as_percent_of_their_mean_size": 27.3}}}]}